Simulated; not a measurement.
{"formula": "MgSn(BO3)2", "space_group": "R-3", "property": "lattice thermal conductivity", "of": {"temperature_K": 600}, "method": {"name": "the phonons' Boltzmann equation with three-phonon, four-phonon and isotope scattering, and wave-like tunnelling between branches, on forces from r²SCAN", "program": "The DFT code, phono3py 4.13 and FourPhonon 1.3, with our own scripts for the force constants", "known_error": "In our test of r²SCAN near 300 K on 44 crystals that are bonded in three dimensions, it lay typically 13% above single crystals' measured values and 50% above polycrystals', and one in ten was off by a factor of 2."}, "notes": ["The crystal is taken as perfectly ordered, and any mixing of its elements on one kind of site, as in a solid solution, would usually lower the conductivity, and greatly if their masses differ widely.", "The conductivity is a mean over directions, for the perfect lattice as it is at 0 K, whether or not that survives to this temperature.", "The force constants were fitted to the forces in 142 randomly displaced supercells, with Born charges found by perturbation theory with r²SCAN.", "The strongest bonds set the cubic forces' share, which says little of a loosely held atom.", "The carriers' medians are weighted by the heat that each mode carries, and that of the free path needn't be the product of the other two. These medians follow whichever modes still carry the heat, so more scattering can raise them.", "Branches are counted from the lowest at each wavevector.", "The phonons' mesh has 1,089 wavevectors, and a listed mode's share of the heat is that of all its equivalent wavevectors together. The modes nearest Γ also stand for the longer waves that the mesh misses, so their shares, and those of the lowest frequencies, depend on the mesh.", "Tunnelling between branches is in the conductivity, and is left out of the shares of the heat and of the medians.", "The grains' walls are taken to scatter every phonon. The values by axis within one grain have the bulk crystal's tunnelling.", "Wavevectors q are in the reciprocal axes of the conventional cell.", "The values leave out spin–orbit coupling.", "The remaining notes are on the crystal's structure and ground state.", "The gap in r²SCAN is typically 20 to 30% too narrow, by our tests."], "values": {"conductivity_W_per_m_K": 7.4, "conductivity_by_axis_W_per_m_K": {"a": 8.3, "b": 8.3, "c": 5.7}, "isotopically_pure_conductivity_W_per_m_K": 7.7, "conductivity_in_100_nm_grains_W_per_m_K": 5.5, "conductivity_by_axis_within_one_100_nm_grain_W_per_m_K": {"a": 6.2, "b": 6.2, "c": 3.9}, "frequency_below_which_heat_is_carried_in_100_nm_grains_cm-1": {"50%": 116, "90%": 313}, "percent_of_heat_by_the_lowest_three_branches_in_100_nm_grains": 74, "lattice_thermal_diffusivity_mm2_per_s": 2.0, "isochoric_heat_capacity_MJ_per_m3_K": 3.63, "heat_carriers": {"median_free_path_nm": 23, "median_speed_km_per_s": 4.0, "median_lifetime_ps": 5.3, "percent_of_heat_capacity_that_carries_half_the_heat": 0.92}, "frequency_below_which_heat_is_carried_cm-1": {"50%": 99, "90%": 282}, "percent_of_heat_by_frequency_cm-1": {"0 to 50": 20, "50 to 100": 30, "100 to 150": 26, "150 to 200": 4, "200 to 250": 5, "250 to 300": 6, "300 to 350": 3, "350 to 400": 1, "over 400": 4}, "percent_of_heat_by_branch": {"1": 23, "2": 33, "3": 24, "4": 2, "5": 2, "6": 3, "7 to 30": 13}, "modes_that_carry_the_most_heat": [{"branch": 2, "at": "q = (1/11, 0, 0)", "equivalent_wavevectors": 6, "frequency_cm-1": 38, "speed_km_per_s": 5.2, "lifetime_ps": 38, "percent_of_heat": 6.0}, {"branch": 3, "at": "q = (1/11, 0, 0)", "equivalent_wavevectors": 6, "frequency_cm-1": 65, "speed_km_per_s": 8.4, "lifetime_ps": 12, "percent_of_heat": 5.2}, {"branch": 2, "at": "q = (1/11, 0, 1/3)", "equivalent_wavevectors": 6, "frequency_cm-1": 45, "speed_km_per_s": 4.3, "lifetime_ps": 40, "percent_of_heat": 3.8}, {"branch": 3, "at": "q = (0, 0, 1/3)", "equivalent_wavevectors": 2, "frequency_cm-1": 49, "speed_km_per_s": 6.5, "lifetime_ps": 36, "percent_of_heat": 3.4}, {"branch": 1, "at": "q = (0, 1/11, 1/3)", "equivalent_wavevectors": 6, "frequency_cm-1": 47, "speed_km_per_s": 4.4, "lifetime_ps": 25, "percent_of_heat": 2.5}, {"branch": 3, "at": "q = (0, 1/11, 1/3)", "equivalent_wavevectors": 6, "frequency_cm-1": 74, "speed_km_per_s": 6.9, "lifetime_ps": 8.6, "percent_of_heat": 2.2}, {"branch": 1, "at": "q = (1/11, 0, 1/3)", "equivalent_wavevectors": 6, "frequency_cm-1": 42, "speed_km_per_s": 4.2, "lifetime_ps": 21, "percent_of_heat": 1.9}, {"branch": 3, "at": "q = (1/11, 0, 1/3)", "equivalent_wavevectors": 6, "frequency_cm-1": 81, "speed_km_per_s": 7.5, "lifetime_ps": 5.2, "percent_of_heat": 1.5}], "heat_capacity_weighted_anharmonic_linewidth_percent_of_frequency": 1.8, "cubic_forces_at_classical_thermal_displacements_percent_of_harmonic": 18, "four_phonon_percent_of_heat_carrying_phonons_scattering": 7, "tunnelling_percent_of_conductivity": 6}, "structure": {"cell": {"a": 4.715, "c": 14.937}, "sites": [["Mg", "3a", 0, 0, 0], ["Sn", "3b", 0, 0, 0.5], ["B", "6c", 0, 0, 0.248], ["O", "18f", 0.0024, 0.2932, 0.2485]], "relaxed_in": "r²SCAN", "starting_structure": "a calculated one from the Materials Project"}, "ground_state": {"method": "r²SCAN", "program": "dft", "energy_above_hull_meV_per_atom": 0, "magnetic_order": "none"}, "notes_on_the_results": {"notes": ["The conductivity would be 8% higher without four-phonon scattering, and unchanged in the relaxation-time approximation.", "Our own correction for the longest sound waves, which phono3py's mesh samples poorly, gives 12% of the conductivity.", "Tunnelling isn't calculated again for the mean values without four-phonon scattering, with one isotope of each element and in grains, but is held at 0.44 W/(m K).", "By the fitted force constants, the lowest optical mode at Γ is 217 cm⁻¹, with 63% of its kinetic energy on O and 26% on Sn; and the lowest mode of the waves that double the cell, at q = (0, 0, 3/2), is 101 cm⁻¹, moving the atoms mostly perpendicular to c, with 63% of its kinetic energy on Sn and 30% on O.", "A separate calculation of its harmonic spectrum, by frozen waves, found no imaginary mode at its own wavevectors."]}, "run_times": {"this_property": ["Drawing of randomly displaced supercells: 2 s on 4 vCPUs (AMD EPYC).", "r²SCAN single point, 132 runs: from 6 s (30 atoms, 9 k-points) to 28 s (50 atoms, 9 k-points) on 4 vCPUs (AMD EPYC), summing to 30 min.", "r²SCAN single point, 14 runs (50 atoms, 12 k-points): 6 to 12 s each on 16 vCPUs (AMD EPYC), summing to 2.0 min.", "r²SCAN DFPT permittivity and Born charges with their ground state (10 atoms, 100 k-points, further k-points of its own for the field's response): 7 s on 16 vCPUs (AMD EPYC).", "phono3py and FourPhonon, phonon Boltzmann transport with three-phonon scattering and randomly sampled four-phonon processes, after a fit of force constants to given forces (10 atoms, 1,089 three-phonon q-points): 6.0 min on 16 vCPUs (AMD EPYC).", "Together these used 4.2 vCPU-hours."]}}